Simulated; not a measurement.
{"step": "CH2CHCHCH2* → CH2CHCHCH* + H*", "face": "Ir(100)", "about": "Part of a network of reactions for the thermal atomic layer deposition of Ir on itself. The slab was cut from the crystal at rev-vdW-DF2's lattice (a = 3.859 Å), and is 7.7 Å thick, with its lowest 60% of atoms held. In rev-vdW-DF2 its surface energy is 22% above that of the lowest face that was tried, (111). In rev-vdW-DF2's tests of this slab with Cl, CO and an adatom, a finer k-mesh than the energies' moved an energy of adsorption by up to 0.009 eV (0.5%), a wider cell (where the site was the same) by 0.02 eV (0.9%), and more held layers by 0.06 eV (3.3%), where the percentages are of those energies' mean size. This face is as it was cut. A real clean Ir(100) takes on a denser, nearly hexagonal top layer, which many adsorbates undo, and which wasn't calculated.", "method": "Plane-wave PAW DFT in our DFT code. rev-vdW-DF2 made the structures and vibrations, from starts that learned potentials proposed, and r²SCAN+rVV10, optB88-vdW and RPBE are single points on those structures. optB88-vdW is close kin to rev-vdW-DF2, so their agreement shows little, and RPBE has no dispersion, so it binds large fragments too weakly. A star marks what is adsorbed. Each fragment is alone in its cell on a clean face, where a film that grows is crowded and rough. Energies are electronic, with no zero-point energy unless they say so. The slab is Ir80, with its lowest 48 atoms held, in a cell of 1.19 nm² by 25 Å, with a dipole correction. Its k-mesh is 2×2 shifted for structures and 3×3 shifted for energies, which are extrapolated from a Gaussian smearing of 0.2 eV. Each energy had a search for lower electronic states. rev-vdW-DF2's also tested for a magnet, and the other methods have spin only where it found one. Wavenumbers are with the slab held still, so by the reduced mass the stretch of a bond to one of its atoms is too low, by up to about half where that atom is much the lighter. Reactants and products are each at their lowest found, and apart, from runs that aren't among those timed here. Free molecules and solids were relaxed in rev-vdW-DF2 too, in cells and meshes of their own, and each method has one cutoff for them and the slab. Atoms count as bonded within 1.22 times the sum of their covalent radii plus 0.1 Å, and hollows of different stacking aren't told apart.", "search": "The learned potential PET-MAD began 18 scans and 40 guesses with the bonds half made, and refined the lowest, which it also tried at 24 other places. Another learned potential climbed from 32 copies of the lowest tops. DFT tried 2 of the lowest paths, and a lower one may exist. Moves between sites and conformers are taken to be faster than the step. One calculator jumped between all these structures, which is the likely cause of any warning on its trajectory's energy.", "known_errors": ["Against 15 barriers of small molecules on Ru, Rh, Ir and NiAl, derived from measurements (three are those of functionals that match molecular beams, one of them RPBE), the mean absolute error was 0.41 eV (46% of the mean size) in rev-vdW-DF2, 0.50 (55%) in r²SCAN+rVV10, 0.35 (39%) in optB88-vdW and 0.16 (18%) in RPBE. On average rev-vdW-DF2 put the 7 from the gas 0.56 eV (77%) too low, the 5 splittings on the surface 0.29 eV (31%) too low and the 3 recombinations 0.28 eV (22%) too high. In rev-vdW-DF2, 29 differences between them of over 0.2 eV (0.87 on average) were 58% off, and 86% had the right sign. So rev-vdW-DF2 missed our pass mark (0.2 eV and 25%, with differences under 50% off and 85% right in sign). RPBE met it. Trends between faces are barely tested. No measured case had a halogen, a precursor or a large ligand, or was on Mo or a silicide.", "A random 162 steps were searched again on PET-MAD alone, about three times as hard and from another seed. In rev-vdW-DF2 its top was over 0.1 eV lower (about 14% of a typical barrier) in 24, and that much higher in 11. Only 10 of the lower ones were converged saddles that lead to the products, and those were at most 0.5 eV lower.", "As a test of the program alone, VASP made r²SCAN+rVV10 single points on the same structures for 1099 steps of smaller fragments without spin. Its barriers differed from our DFT code's by a mean 0.004 eV (0.6% of their mean size), and by at most 0.03."], "outcome": "The top is a saddle that was converged on DFT's forces, with a negative curvature along its mode. DFT relaxations from its two sides gave the structures before and after it. Those could stop at 0.05 eV/Å, so either may be a shelf and no true minimum.", "top_above_the_reactants_eV": {"rev-vdW-DF2": 0.37, "r²SCAN+rVV10": 0.32, "optB88-vdW": 0.48, "RPBE": 0.49, "range": "0.17 eV, 41% of their mean size (0.16 eV without RPBE)"}, "top_above_the_free_molecule_eV": {"rev-vdW-DF2": -2.68, "r²SCAN+rVV10": -3.15, "optB88-vdW": -2.46, "RPBE": -1.24, "range": "1.91 eV, 80% of their mean size (0.69 eV without RPBE)", "signs": "agree"}, "reaction_energy_eV": {"rev-vdW-DF2": -0.3, "r²SCAN+rVV10": -0.4, "optB88-vdW": -0.2, "RPBE": -0.17, "range": "0.23 eV, 86% of their mean size (0.20 eV without RPBE)", "signs": "agree"}, "rates": {"about": "By transition-state theory, at kT/h over the highest in free energy of the top and the two sides, with no tunnelling, diffusion or count of equivalent paths. Where two fragments meet, a constant is per site, and is to be multiplied by both coverages. The adsorbate's atoms vibrate harmonically on a rigid slab, with imaginary modes and those under 50 cm⁻¹ raised to that, which understates the entropy of what is loosely bound.", "°C": [200, 300, 400], "forward": {"rev-vdW-DF2_zero_point_change_to_the_top_eV": -0.14, "rev-vdW-DF2_prefactor_over_the_top_at_300_°C_per_s": "2.8e+12", "log10_rate_constant_per_s": {"rev-vdW-DF2": [9.9, 10.4, 10.7], "r²SCAN+rVV10": [10.5, 10.8, 11.1], "optB88-vdW": [8.8, 9.5, 10.0], "RPBE": [8.6, 9.3, 9.8], "range": [1.9, 1.5, 1.3], "range_without_RPBE": [1.7, 1.3, 1.1]}}, "backward": {"rev-vdW-DF2_zero_point_change_to_the_top_eV": 0.01, "rev-vdW-DF2_prefactor_over_the_top_at_300_°C_per_s": "8.4e+12", "log10_rate_constant_per_s": {"rev-vdW-DF2": [5.7, 7.0, 7.9], "r²SCAN+rVV10": [5.1, 6.5, 7.5], "optB88-vdW": [5.6, 6.9, 7.8], "RPBE": [5.8, 7.0, 7.9], "range": [0.7, 0.5, 0.4], "range_without_RPBE": [0.6, 0.5, 0.4]}}, "from_the_gas": {"about": "Of an ideal gas that is trapped at every collision, and then either leaves or takes this step, on 15 sites a nm².", "collisions_per_site_and_s_at_10_Pa": [11000.0, 10000.0, 9200.0], "log10_chance_per_collision": {"rev-vdW-DF2": [0.0, 0.0, 0.0], "r²SCAN+rVV10": [0.0, 0.0, 0.0], "optB88-vdW": [0.0, 0.0, 0.0], "RPBE": [0.0, 0.0, 0.0], "range": [0.0, 0.0, 0.0], "range_without_RPBE": [0.0, 0.0, 0.0]}}}, "in_rev-vdW-DF2": {"apart": {"CH2CHCHCH2*": "C to 1 Ir (×4)", "CH2CHCHCH*": "C to 2 Ir; C to 1 Ir (×3)", "H*": "H to 2 Ir"}, "along_the_path": {"before": {"eV_against_the_top_on_the_structures_mesh": -0.39, "parting_C1–H2_Å": 1.1, "bonded": "C to 1 Ir (×4)"}, "top": {"eV_against_the_top_on_the_structures_mesh": 0.0, "parting_C1–H2_Å": 1.49, "bonded": "C to 2 Ir; H to 1 Ir; C to 1 Ir (×3)"}, "after": {"eV_against_the_top_on_the_structures_mesh": -0.65, "parting_C1–H2_Å": 2.79, "bonded": "C to 2 Ir; H to 2 Ir; C to 1 Ir (×3)"}}, "at_the_top": {"bonds_to_the_slab_Å": {"C1–Ir(s)": [2.12, 2.15], "H2–Ir(s)": [1.66], "C4–Ir(s)": [2.29], "C6–Ir(s)": [2.17], "C8–Ir(s)": [2.12]}, "own_bonds_Å": {"C1–C4": 1.44, "C4–C6": 1.47, "C6–C8": 1.49}, "bader_charge_e": -0.21, "bader_charges_e": {"C1": -0.24, "C4": -0.07, "C6": -0.08, "C8": -0.11}, "work_function_eV": {"clean": 5.81, "with_it": 5.0}, "d_band_centre_of_the_bonded_atoms_when_clean_eV": -2.02, "largest_move_of_a_slab_atom_Å": 0.18, "wavenumbers_cm-1": "776i 123 165 262 360 374 457 504 537 562 660 724 810 849 885 950 1023 1028 1063 1150 1212 1309 1351 1396 1928 2956 2981 3021 3030 3043", "structure_Å": "C1 0.00 0.00 1.70; H2 1.46 -0.23 1.81; H3 -0.06 0.93 2.27; C4 -0.87 -1.07 2.11; H5 -1.69 -0.78 2.78; C6 -0.58 -2.51 2.05; H7 -1.28 -3.11 2.66; C8 0.84 -2.96 2.08; H9 1.53 -2.30 2.63; H10 0.93 -3.99 2.44; Ir(s) -1.40 -0.10 0.11; Ir(s) 1.48 -0.11 0.15; Ir(s) -1.32 -2.87 0.05; Ir(s) 1.40 -2.89 0.04"}}, "notes": ["No barrier was sought between the gas and its adsorbed state."], "run_times": ["a search for a fragment's poses with the learned potential PET-MAD (90 atoms): 621 s on 16 vCPUs (AMD EPYC).", "a search for a step's saddles with the learned potential PET-MAD (90 atoms): 501 s on 16 vCPUs (Intel Xeon).", "rev-vdW-DF2 search for a saddle and its ends in our DFT code, with the learned potential PET-MAD choosing the steps (90 atoms): 784 s on 16 vCPUs (AMD EPYC).", "rev-vdW-DF2 relaxation of a slab in our DFT code (80 atoms): 58 s on 16 vCPUs (Intel Xeon).", "rev-vdW-DF2 single point on a slab in our DFT code, with a search for lower electronic states, 3 runs (80 to 90 atoms): 29 to 1,048 s each on 16 vCPUs (AMD EPYC, Intel Xeon).", "r²SCAN+rVV10 single point on a slab in our DFT code, with a search for lower electronic states, 2 runs (80 to 90 atoms): 193 to 257 s each on 16 vCPUs (AMD EPYC).", "optB88-vdW single point on a slab in our DFT code, with a search for lower electronic states, 2 runs (80 to 90 atoms): 49 to 74 s each on 16 vCPUs (AMD EPYC).", "RPBE single point on a slab in our DFT code, with a search for lower electronic states, 2 runs (80 to 90 atoms): 56 to 66 s each on 16 vCPUs (AMD EPYC).", "searches for saddles and their ends with a learned potential, and not DFT (90 atoms): 22 s on one shared H100.", "rev-vdW-DF2 force constants of an adsorbate by finite differences in our DFT code, 2 runs (90 atoms): 1,219 to 1,301 s each on 16 vCPUs (Intel Xeon)."]}